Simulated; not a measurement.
{"formula": "CeAuSb2", "space_group": "P4/nmm", "property": "altermagnetism and spin splitting", "method": {"name": "r²SCAN+rVV10", "program": "dft", "known_error": "Its classing of a given order agreed with a second analysis for all 137 antiferromagnets in our tests, so it is as sure as the calculated order and structure."}, "notes": ["The values leave out spin–orbit coupling.", "The remaining notes are on the crystal's structure and ground state.", "r²SCAN leaves the 4f electron of trivalent Ce at the Fermi level, which can make an insulator a metal. A partly filled 4f shell has several states in r²SCAN, and a calculation can end in one that is up to 0.1 eV per atom above the lowest.", "r²SCAN+rVV10 can give a metal moments that are too large, or that the real one lacks, and can choose the wrong order."], "caution": "The crystal's structure or ground state is in some doubt; see the notes after the results.", "values": {"is_altermagnet": false, "largest_spin_moment_within_a_sphere_μB": 0.93}, "measured": ["Measured: ordered moment 1.8 μB (for Ce, give or take 0.2, the amplitude of a sinusoidal spin-density wave, at 2 K, by neutron diffraction, on a single crystal).", "Measured: ordered moment 1.8 μB (single crystal, for Ce, 2 K, neutron diffraction)."], "structure": {"origin_choice": 2, "cell": {"a": 4.418, "c": 10.281}, "sites": [["Ce", "2c", 0.25, 0.25, 0.2539], ["Au", "2a", 0.75, 0.25, 0], ["Sb", "2b", 0.75, 0.25, 0.5], ["Sb", "2c", 0.25, 0.25, 0.8237]], "relaxed_in": "r²SCAN+rVV10", "starting_structure": "a calculated one from the Materials Project"}, "ground_state": {"method": "r²SCAN+rVV10", "program": "dft", "energy_above_hull_meV_per_atom": 8, "magnetic_order": "antiferromagnetic", "kind_of_order_is_decided_in_this_method": false}, "notes_on_the_results": {"notes": ["In the calculated order, spins are parallel out to 4.42 Å, and opposed in all of the Ce–Ce pairs at 5.95 Å and in all at 6.08 Å. The real crystal's pattern can be another.", "It isn't an altermagnet, since an inversion takes one spin's atoms to the other's, which makes the two spins' bands the same at every k-point. None of the orders that were searched is one.", "The remaining notes are on the crystal's structure and ground state.", "The magnetic order is undecided, since the lowest states are too close to rank with confidence.", "A distortion to a lower symmetry strains the crystal by up to 0.3%, which is averaged out in the structure that is given."]}}